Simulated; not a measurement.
{"formula": "Cs2AgInCl6", "space_group": "Fm-3m", "property": "large polarons", "method": {"name": "r²SCAN+rVV10, by Fröhlich's model and Feynman's solution of it, from the band masses, the Born charges and the vibrations at Γ, with the response to a field in r²SCAN", "program": "dft", "known_error": "In our tests on six simple semiconductors and halides, the electrons' coupling lay within 20% of the value that follows from measurements in five (listed by Devreese, arXiv:cond-mat/0004497) and was half of it in CuCl (whose measured phonon we took from memory), and holes, edges of d or f bands and compounds of Pb, Bi or Po weren't tested."}, "notes": ["Spin–orbit coupling is left out. Where an edge is made of the levels of In, other than s levels, it can change that carrier's mass severalfold, and the other values change with the mass.", "Masses are in electron masses, at the polar phonons' energy from each band edge, and α is the Fröhlich coupling. The model leaves out short-range forces, which can trap a carrier whatever its α.", "The remaining notes are on the crystal's structure and ground state.", "r²SCAN+rVV10 puts Cu's and Ag's filled d levels too high, so such a compound's gap is typically 1 to 2 eV too narrow, and can close."], "values": {"electron_frohlich_coupling": 2.29, "electron_polaron_binding_meV": 51, "electron_polaron_mass_m_e": 0.47, "hole_frohlich_coupling": 4.95, "hole_polaron_binding_meV": 115, "hole_polaron_mass_m_e": null, "mean_longitudinal_polar_phonon_meV": 21}, "structure": {"cell": {"a": 10.423}, "sites": [["Cs", "8c", 0.25, 0.25, 0.25], ["Ag", "4a", 0, 0, 0], ["In", "4b", 0.5, 0.5, 0.5], ["Cl", "24e", 0.2576, 0, 0]], "relaxed_in": "r²SCAN+rVV10", "starting_structure": "a measured one from the Crystallography Open Database"}, "ground_state": {"method": "r²SCAN+rVV10", "program": "dft", "energy_above_hull_meV_per_atom": 0, "magnetic_order": "none"}, "notes_on_the_results": {"notes": ["ε∞ is 3.44 and ε₀ is 7.86, and 1/ε∞ − 1/ε₀, as a mean over directions, is 0.164. The longitudinal polar modes that screen most lie between 14 and 36 meV.", "Electrons, at Γ: the conductivity mass is 0.30, and α uses ⟨√m⟩² = 0.30. Summed over the polar modes, α is 2.29, and with a mean phonon of 21 meV the length √(ħ/2mω) is 24.5 Å. The polaron is bound by 50.7 meV, and its mass is 0.47.", "Holes, at Γ: the conductivity mass is 0.78, and α uses ⟨√m⟩² = 1.4, over 2 bands. Summed over the polar modes, α is 4.95, and with a mean phonon of 21 meV the length √(ħ/2mω) is 11.3 Å. The polaron is bound by 115 meV, and its mass is 3.0. The bands' mixing, which is left out, would make the polaron heavier. By direction and band, the masses run from about 0.34 to 240 or more, so one mass stands for them only roughly. The conductivity mass and the polaron's mass are unsure, since they depend on how the band is interpolated and averaged between the calculated directions. The band is no ellipsoid, and by a rough estimate its warping could change the polaron's mass by over a fifth. So the polaron's mass counts as no value. At 0.60 Å⁻¹ from this edge the band is still within 0.01 eV of it, so these carriers' values are rough.", "Each band within 0.12 eV of an edge is calculated out to 0.4 Å⁻¹ from it, and interpolated smoothly between the calculated directions. The conductivity mass is from the carriers' mean squared speed in those bands, by Boltzmann's weights. Their kT is set to two fifths of the phonons' energy, so that a parabolic band's current would be carried at that energy.", "For the coupling and the range of masses, a band is taken as a parabola in each direction, which understates α and the polaron's mass where it flattens further out. Where it doesn't reach the phonons' energy, the parabola is fitted where it comes nearest to that, and is rough. In the coupling, a split-off band counts by its Boltzmann factor at 300 K, or is left out if it's over 0.04 eV away and flat in some direction. A polaron's mass is the conductivity mass times the factor that Feynman's whole solution gives for the ellipsoid that best fits its band."]}, "run_times": {"this_property": ["r²SCAN+rVV10 finite-difference Γ-point phonons with their ground state (10 atoms, 4×4×4 k-mesh): 26 s on 16 vCPUs (AMD EPYC).", "r²SCAN DFPT permittivity and Born charges with their ground state (10 atoms, 4×4×4 k-mesh, further k-points of its own for the field's response): 37 s on 4 vCPUs (Intel Xeon).", "r²SCAN+rVV10 single point with band energies (10 atoms, 3×3×3 k-mesh, bands at 49 k-points): 12 s on 4 vCPUs (AMD EPYC).", "r²SCAN+rVV10 single point with band energies (10 atoms, 3×3×3 k-mesh, bands at 169 k-points): 43 s on 4 vCPUs (Intel Xeon).", "Together these used 13 vCPU-minutes."]}}